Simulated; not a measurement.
{"material": "Cd(0001) on Ti-ended Ti₅Si₃(10−11) (Mn₅Si₃ structure)", "family": "metal films on silicides and a germanide", "design": {"metal": "Cd(0001)", "substrate": "Ti5Si3(10-11):Ti"}, "interface": "Cd(0001) on Ti-ended Ti₅Si₃(10−11) (Mn₅Si₃ structure)", "metal_structure": "hcp", "model": "A clean film on a clean face, at 0 K. It is strained to a common cell with at least six of its atoms to a layer, and never to a smaller one or a multiple of that, even where the two lattices match, so it usually meets the face at many different sites. The work of adhesion is the work to part them, or twice the metal's surface energy if that is less. The contact angle follows from it by the Young–Dupré equation.", "method": "r²SCAN+rVV10 with PAW at 450 eV, in the DFT code. The learned potential PET-MAD searched for the face's reconstruction and the film's placing, and DFT relaxed the lowest that it found, with the ceramic's lower half held and the film's outer layers rigid. There is no dipole correction. Each material's crystal and surface energy, and an insulator's band edges, were calculated once beforehand, and aren't among this design's timed runs.", "check_against_measurements": {"summary": "No measurement of wetting was found for these crystals, so the values are unchecked. On insulating oxides and halides, the same method's changes were 0.73 J/m² off, against 0.84 for predicting none.", "properties": {}}, "warnings": ["This face's ending names its highest atoms, or an ionic crystal's highest cation, which needn't make up its whole outer plane."], "caution": "Some of these results are doubtful; see the notes after them.", "work_of_adhesion_J_per_m2": 0.92, "work_to_part_J_per_m2": 2.09, "work_to_part_before_sides_relax_J_per_m2": 2.72, "work_to_part_by_PET_MAD_J_per_m2": 1.83, "given_back_as_sides_relax_J_per_m2": {"film": 0.51, "ceramic": 0.12}, "contact_angle_degrees": 0, "metal_surface_energy_J_per_m2": 0.46, "ceramic_surface_energy_mean_of_both_faces_J_per_m2": 2.6, "first_layer_above_highest_ceramic_atom_angstrom": 1.83, "first_layer_to_nearest_ceramic_atom": {"Cd–Ti": {"least_angstrom": 2.79, "mean_angstrom": 2.96, "film_atoms": 17, "film_atoms_near_the_least": 16, "near_means_within_angstrom": 0.35}, "Cd–Si": {"least_angstrom": 2.6, "mean_angstrom": 3.48, "film_atoms": 17, "film_atoms_near_the_least": 8, "near_means_within_angstrom": 0.35}}, "in_the_top_angstrom_of_a_cell_of_the_bare_face": "5 Ti and 2 Si", "area_angstrom2": 122.1, "film_principal_strains": [-0.0008, -0.0586], "angle_as_laid_between_film_shortest_in_plane_bond_and_face_shortest_repeat_degrees": 20.2, "k_mesh": [4, 2, 1], "crystals": ["Ti₅Si₃ is indexed in P63/mcm, with a = 7.432 Å, c = 5.100 Å, as DFT relaxed it. It started from the Crystallography Open Database's entry 1541130, which PET-MAD relaxed first."], "structure_relaxed_by_PET_MAD": {"cell_angstrom": [[3.064, -6.771, 0.0], [14.963, 6.771, 0.0], [0.0, 0.0, 33.079]], "elements": ["Ti", "Ti", "Ti", "Ti", "Si", "Si", "Ti", "Ti", "Ti", "Ti", "Si", "Si", "Ti", "Ti", "Si", "Si", "Ti", "Ti", "Ti", "Ti", "Si", "Si", "Ti", "Ti", "Ti", "Ti", "Si", "Si", "Ti", "Ti", "Si", "Si", "Ti", "Ti", "Ti", "Ti", "Si", "Si", "Ti", "Ti", "Ti", "Ti", "Si", "Si", "Ti", "Ti", "Si", "Si", "Ti", "Ti", "Ti", "Ti", "Si", "Si", "Ti", "Ti", "Ti", "Ti", "Si", "Si", "Ti", "Ti", "Si", "Si", "Ti", "Ti", "Ti", "Ti", "Si", "Si", "Ti", "Ti", "Ti", "Ti", "Si", "Si", "Ti", "Ti", "Si", "Si", "Ti", "Ti", "Ti", "Ti", "Si", "Si", "Ti", "Ti", "Ti", "Ti", "Si", "Si", "Ti", "Ti", "Si", "Si", "Cd", "Cd", "Cd", "Cd", "Cd", "Cd", "Cd", "Cd", "Cd", "Cd", "Cd", "Cd", "Cd", "Cd", "Cd", "Cd", "Cd", "Cd", "Cd", "Cd", "Cd", "Cd", "Cd", "Cd", "Cd", "Cd", "Cd", "Cd", "Cd", "Cd", "Cd", "Cd", "Cd", "Cd", "Cd", "Cd", "Cd", "Cd", "Cd", "Cd", "Cd", "Cd", "Cd", "Cd", "Cd", "Cd", "Cd", "Cd", "Cd", "Cd", "Cd", "Cd", "Cd", "Cd", "Cd", "Cd", "Cd", "Cd", "Cd", "Cd", "Cd", "Cd", "Cd", "Cd", "Cd", "Cd", "Cd", "Cd"], "positions_angstrom": [[11.349, 4.067, 16.786], [5.345, -2.579, 16.686], [16.06, 4.165, 16.554], [10.153, -2.617, 16.548], [14.236, -0.152, 16.192], [5.184, -0.104, 16.078], [16.819, -0.636, 16.337], [7.77, -0.545, 16.418], [9.179, 2.185, 15.783], [3.306, -4.58, 15.856], [10.243, -0.225, 15.752], [1.241, -0.224, 15.709], [12.26, 1.487, 15.615], [6.33, -5.181, 15.692], [13.64, 3.702, 15.425], [7.714, -3.012, 15.474], [12.298, -1.558, 14.829], [3.269, -1.563, 14.796], [15.326, 1.808, 14.899], [6.291, 1.861, 14.787], [10.887, 3.312, 14.279], [4.927, -3.447, 14.255], [12.306, 5.534, 14.183], [6.363, -1.23, 14.169], [15.276, 4.848, 13.827], [9.325, -1.921, 13.824], [17.306, 0.52, 13.942], [8.278, 0.509, 13.931], [10.853, 0.838, 13.496], [1.857, 0.851, 13.5], [13.433, 0.401, 13.47], [4.421, 0.418, 13.488], [8.552, 2.849, 12.867], [2.593, -3.917, 12.87], [13.091, 2.858, 12.859], [7.14, -3.899, 12.86], [11.291, -1.444, 12.266], [2.268, -1.441, 12.258], [13.88, -1.86, 12.176], [4.858, -1.849, 12.166], [15.37, 0.841, 11.86], [6.347, 0.838, 11.847], [13.394, 5.182, 11.83], [7.441, -1.587, 11.822], [9.361, 0.168, 11.519], [0.343, 0.174, 11.522], [10.755, 2.397, 11.418], [4.804, -4.37, 11.422], [15.363, 3.892, 10.842], [9.413, -2.878, 10.842], [12.389, 0.508, 10.842], [3.375, 0.508, 10.842], [16.982, 1.991, 10.234], [7.968, 1.991, 10.234], [12.412, -2.539, 10.189], [3.399, -2.539, 10.189], [12.416, 3.558, 9.853], [6.466, -3.212, 9.853], [14.334, -0.794, 9.799], [5.32, -0.794, 9.799], [13.876, 6.239, 9.484], [7.926, -0.532, 9.484], [10.522, -0.913, 9.426], [1.508, -0.913, 9.426], [14.673, 1.546, 8.8], [5.66, 1.546, 8.8], [10.206, 1.57, 8.846], [4.256, -5.201, 8.846], [14.302, 3.977, 8.15], [8.352, -2.794, 8.15], [10.954, -3.182, 8.166], [1.94, -3.182, 8.166], [12.413, -0.475, 7.784], [3.4, -0.475, 7.784], [10.524, 3.932, 7.892], [4.575, -2.839, 7.892], [15.479, -1.081, 7.456], [6.465, -1.081, 7.456], [16.929, 1.095, 7.441], [7.916, 1.095, 7.441], [12.43, 2.54, 6.953], [6.48, -4.231, 6.953], [9.557, -0.859, 6.923], [0.543, -0.859, 6.923], [14.038, 0.689, 6.247], [5.025, 0.689, 6.247], [15.476, 2.793, 6.05], [6.462, 2.793, 6.05], [9.657, 2.32, 6.084], [3.708, -4.45, 6.084], [11.524, -2.214, 5.814], [2.51, -2.214, 5.814], [10.97, 4.899, 5.5], [5.021, -1.872, 5.5], [13.635, 4.437, 5.65], [7.685, -2.334, 5.65], [9.389, -5.098, 17.793], [7.766, -2.847, 18.363], [8.673, -7.919, 19.224], [11.912, -3.654, 18.743], [10.116, -1.715, 19.54], [11.264, -6.462, 19.43], [14.658, -3.168, 19.786], [12.369, -0.936, 17.88], [13.837, -5.491, 18.17], [18.289, -2.512, 19.455], [15.278, -0.626, 18.969], [16.668, -4.293, 17.941], [21.183, -0.731, 17.732], [18.498, 0.128, 18.553], [16.293, 1.745, 17.931], [20.676, 1.991, 18.582], [18.248, 3.552, 19.028], [11.013, -4.789, 21.853], [8.898, -2.968, 22.115], [10.021, -7.556, 22.05], [13.916, -4.242, 22.25], [12.015, -2.068, 21.842], [12.968, -6.92, 22.044], [16.664, -3.344, 22.047], [14.63, -0.947, 22.085], [12.58, 0.64, 20.572], [19.505, -2.472, 22.138], [17.471, -0.443, 21.82], [15.575, 1.616, 20.937], [22.234, -1.518, 22.043], [20.307, 0.181, 20.902], [18.414, 2.246, 21.837], [8.244, -5.403, 20.613], [21.114, 3.138, 21.491], [9.412, -4.509, 24.794], [7.451, -2.518, 24.794], [8.553, -7.297, 24.794], [12.233, -3.713, 24.794], [10.272, -1.721, 24.794], [11.374, -6.501, 24.794], [15.054, -2.916, 24.794], [13.092, -0.925, 24.794], [14.195, -5.704, 24.794], [17.875, -2.12, 24.794], [15.913, -0.128, 24.794], [17.015, -4.908, 24.794], [20.696, -1.323, 24.794], [18.734, 0.668, 24.794], [16.772, 2.66, 24.794], [21.555, 1.465, 24.794], [19.593, 3.456, 24.794], [11.006, -4.908, 27.579], [9.045, -2.916, 27.579], [10.147, -7.696, 27.579], [13.827, -4.111, 27.579], [11.866, -2.12, 27.579], [12.968, -6.899, 27.579], [16.648, -3.314, 27.579], [14.686, -1.323, 27.579], [12.725, 0.668, 27.579], [19.469, -2.518, 27.579], [17.507, -0.526, 27.579], [15.546, 1.465, 27.579], [22.29, -1.721, 27.579], [20.328, 0.27, 27.579], [18.367, 2.262, 27.579], [8.186, -5.704, 27.579], [21.187, 3.058, 27.579]]}, "structure_relaxed_by_DFT": {"cell_angstrom": [[3.064, -6.771, 0.0], [14.963, 6.771, 0.0], [0.0, 0.0, 33.079]], "elements": ["Ti", "Ti", "Ti", "Ti", "Si", "Si", "Ti", "Ti", "Ti", "Ti", "Si", "Si", "Ti", "Ti", "Si", "Si", "Ti", "Ti", "Ti", "Ti", "Si", "Si", "Ti", "Ti", "Ti", "Ti", "Si", "Si", "Ti", "Ti", "Si", "Si", "Ti", "Ti", "Ti", "Ti", "Si", "Si", "Ti", "Ti", "Ti", "Ti", "Si", "Si", "Ti", "Ti", "Si", "Si", "Ti", "Ti", "Ti", "Ti", "Si", "Si", "Ti", "Ti", "Ti", "Ti", "Si", "Si", "Ti", "Ti", "Si", "Si", "Ti", "Ti", "Ti", "Ti", "Si", "Si", "Ti", "Ti", "Ti", "Ti", "Si", "Si", "Ti", "Ti", "Si", "Si", "Ti", "Ti", "Ti", "Ti", "Si", "Si", "Ti", "Ti", "Ti", "Ti", "Si", "Si", "Ti", "Ti", "Si", "Si", "Cd", "Cd", "Cd", "Cd", "Cd", "Cd", "Cd", "Cd", "Cd", "Cd", "Cd", "Cd", "Cd", "Cd", "Cd", "Cd", "Cd", "Cd", "Cd", "Cd", "Cd", "Cd", "Cd", "Cd", "Cd", "Cd", "Cd", "Cd", "Cd", "Cd", "Cd", "Cd", "Cd", "Cd", "Cd", "Cd", "Cd", "Cd", "Cd", "Cd", "Cd", "Cd", "Cd", "Cd", "Cd", "Cd", "Cd", "Cd", "Cd", "Cd", "Cd", "Cd", "Cd", "Cd", "Cd", "Cd", "Cd", "Cd", "Cd", "Cd", "Cd", "Cd", "Cd", "Cd", "Cd", "Cd", "Cd", "Cd"], "positions_angstrom": [[11.368, 4.043, 16.746], [5.382, -2.603, 16.639], [16.082, 4.156, 16.518], [10.179, -2.638, 16.507], [14.215, -0.163, 16.124], [5.168, -0.1, 16.044], [16.809, -0.674, 16.336], [7.758, -0.57, 16.415], [9.174, 2.168, 15.786], [3.291, -4.568, 15.818], [10.217, -0.221, 15.749], [1.22, -0.212, 15.697], [12.246, 1.478, 15.587], [6.314, -5.18, 15.682], [13.654, 3.681, 15.413], [7.731, -3.039, 15.491], [12.272, -1.576, 14.784], [3.254, -1.558, 14.77], [15.325, 1.798, 14.881], [6.292, 1.87, 14.759], [10.865, 3.297, 14.255], [4.898, -3.446, 14.222], [12.311, 5.513, 14.162], [6.365, -1.251, 14.157], [15.268, 4.85, 13.811], [9.302, -1.928, 13.788], [17.319, 0.513, 13.958], [8.285, 0.507, 13.941], [10.853, 0.817, 13.484], [1.865, 0.842, 13.484], [13.442, 0.389, 13.479], [4.433, 0.416, 13.508], [8.54, 2.84, 12.843], [2.58, -3.926, 12.851], [13.087, 2.846, 12.86], [7.131, -3.906, 12.854], [11.28, -1.454, 12.254], [2.256, -1.449, 12.246], [13.876, -1.866, 12.171], [4.851, -1.847, 12.161], [15.385, 0.835, 11.876], [6.366, 0.837, 11.869], [13.391, 5.164, 11.818], [7.435, -1.602, 11.811], [9.349, 0.163, 11.513], [0.33, 0.169, 11.52], [10.763, 2.39, 11.421], [4.808, -4.374, 11.421], [15.363, 3.892, 10.842], [9.413, -2.878, 10.842], [12.389, 0.508, 10.842], [3.375, 0.508, 10.842], [16.982, 1.991, 10.234], [7.968, 1.991, 10.234], [12.412, -2.539, 10.189], [3.399, -2.539, 10.189], [12.416, 3.558, 9.853], [6.466, -3.212, 9.853], [14.334, -0.794, 9.799], [5.32, -0.794, 9.799], [13.876, 6.239, 9.484], [7.926, -0.532, 9.484], [10.522, -0.913, 9.426], [1.508, -0.913, 9.426], [14.673, 1.546, 8.8], [5.66, 1.546, 8.8], [10.206, 1.57, 8.846], [4.256, -5.201, 8.846], [14.302, 3.977, 8.15], [8.352, -2.794, 8.15], [10.954, -3.182, 8.166], [1.94, -3.182, 8.166], [12.413, -0.475, 7.784], [3.4, -0.475, 7.784], [10.524, 3.932, 7.892], [4.575, -2.839, 7.892], [15.479, -1.081, 7.456], [6.465, -1.081, 7.456], [16.929, 1.095, 7.441], [7.916, 1.095, 7.441], [12.43, 2.54, 6.953], [6.48, -4.231, 6.953], [9.557, -0.859, 6.923], [0.543, -0.859, 6.923], [14.038, 0.689, 6.247], [5.025, 0.689, 6.247], [15.476, 2.793, 6.05], [6.462, 2.793, 6.05], [9.657, 2.32, 6.084], [3.708, -4.45, 6.084], [11.524, -2.214, 5.814], [2.51, -2.214, 5.814], [10.97, 4.899, 5.5], [5.021, -1.872, 5.5], [13.635, 4.437, 5.65], [7.685, -2.334, 5.65], [9.446, -5.067, 17.703], [7.828, -2.843, 18.341], [8.716, -7.944, 19.153], [11.98, -3.559, 18.72], [10.138, -1.588, 19.427], [11.232, -6.406, 19.393], [14.822, -3.17, 19.679], [12.338, -0.933, 17.745], [13.853, -5.456, 18.146], [18.157, -2.495, 19.339], [15.135, -0.565, 18.87], [16.708, -4.382, 17.829], [21.225, -0.707, 17.692], [18.565, 0.122, 18.437], [16.344, 1.739, 17.886], [20.738, 2.009, 18.567], [18.286, 3.552, 18.862], [10.967, -4.821, 21.883], [8.913, -2.923, 21.951], [9.996, -7.562, 21.97], [13.882, -4.225, 22.091], [11.949, -2.118, 21.775], [12.964, -6.91, 21.957], [16.663, -3.361, 21.989], [14.593, -1.037, 21.942], [12.565, 0.612, 20.564], [19.5, -2.468, 21.959], [17.442, -0.438, 21.834], [15.539, 1.594, 20.86], [22.208, -1.506, 21.902], [20.263, 0.229, 20.86], [18.388, 2.263, 21.791], [8.243, -5.406, 20.51], [21.116, 3.11, 21.516], [9.394, -4.516, 24.636], [7.432, -2.525, 24.636], [8.535, -7.304, 24.636], [12.215, -3.72, 24.636], [10.253, -1.728, 24.636], [11.356, -6.508, 24.636], [15.036, -2.923, 24.636], [13.074, -0.932, 24.636], [14.176, -5.711, 24.636], [17.856, -2.126, 24.636], [15.895, -0.135, 24.636], [16.997, -4.914, 24.636], [20.677, -1.33, 24.636], [18.716, 0.662, 24.636], [16.754, 2.653, 24.636], [21.537, 1.458, 24.636], [19.575, 3.45, 24.636], [10.988, -4.914, 27.421], [9.027, -2.923, 27.421], [10.129, -7.702, 27.421], [13.809, -4.118, 27.421], [11.847, -2.126, 27.421], [12.95, -6.906, 27.421], [16.63, -3.321, 27.421], [14.668, -1.33, 27.421], [12.707, 0.662, 27.421], [19.451, -2.525, 27.421], [17.489, -0.533, 27.421], [15.528, 1.458, 27.421], [22.271, -1.728, 27.421], [20.31, 0.263, 27.421], [18.348, 2.255, 27.421], [8.167, -5.711, 27.421], [21.169, 3.051, 27.421]]}, "work_of_adhesion_is_capped": "The calculated work to part is larger than the metal's own work of cohesion, so the work of adhesion is the latter. The work to part is the interface's, and a margin of under about 0.1 J/m² doesn't settle which would break first.", "notes_on_the_results": {"known_limit": "The work to part is the strained film's, while the metal's surface energy is the unstrained one. The contact angle, the cap on the work of adhesion and any interface energy therefore mix the two, and may be biased where the strain changes the film's area by over 5%, as it does in this cell. The size of that bias wasn't calculated. ", "warnings": ["The first layer's atoms have moved sideways against one another by 0.6 Å in rms, so that layer has turned or rearranged under the rest of the film, and the results are for that structure. In PET-MAD this placing takes 1.83 J/m² to part, against a median of 1.83 for all 16.", "In every placing that PET-MAD tried, some atom left its layer, so this interface is not abrupt."]}, "run_times": ["search of a film's placings with PET-MAD (164 atoms): 237 s on 16 vCPUs (AMD EPYC).", "r²SCAN+rVV10 relaxation of a slab, 6 runs (68 to 164 atoms): 176 to 2,832 s each on 16 vCPUs (AMD EPYC, Intel Xeon)."]}